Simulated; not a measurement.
{"formula": "Sc2MgC", "space_group": "R-3m", "property": "electric field gradients and quadrupole couplings", "method": {"name": "r²SCAN", "program": "dft", "known_error": "In our tests on 74 crystals, none a known magnet or with a U, 83 quadrupole couplings lay typically 10% from the measured ones, but small ones can be far off, and in four salts with nearly degenerate d orbitals Fe's Mössbauer splittings were mostly 1.6 to 3 times too large."}, "notes": ["The gradients are for atoms at rest. Vzz is the tensor's principal value of largest size. A coupling is the size of eQVzz/h, for the isotope's tabulated quadrupole moment Q (Stone, IAEA, INDC(NDS)-0833, 2021).", "The gradients are those of the magnetic state, whose order, uneven filling of the orbitals or slight distortion can give a site a gradient or an asymmetry that the structure's symmetry forbids. Where it makes a site's atoms differ, the largest is given. An NQR line leaves out the hyperfine field of that order, which would split it."], "caution": "Some of these results are doubtful; see the notes after them.", "values": {"sites": {"Sc": {"Vzz_1e21_V_per_m2": 1.18, "asymmetry": 0.0, "Vzz_axis": "along c", "isotope": "45Sc", "quadrupole_coupling_size_MHz": 6.28, "highest_NQR_line_MHz": 1.35}, "Mg": {"Vzz_1e21_V_per_m2": -1.26, "asymmetry": 0.0, "isotope": "25Mg", "quadrupole_coupling_size_MHz": 6.08, "highest_NQR_line_MHz": 1.82}, "C": {"Vzz_1e21_V_per_m2": 0.58, "asymmetry": 0.0}}}, "structure": {"cell": {"a": 3.317, "c": 24.285}, "sites": [["Sc", "6c", 0, 0, 0.2171], ["Mg", "3a", 0, 0, 0], ["C", "3b", 0, 0, 0.5]], "relaxed_in": "r²SCAN", "starting_structure": "a calculated one from the Alexandria database"}, "ground_state": {"method": "r²SCAN", "program": "dft", "energy_above_hull_meV_per_atom": 0, "magnetic_order": "antiferromagnetic"}, "notes_on_the_results": {"notes": ["At Mg and C, a coarser mesh of k-points may change the gradient by up to a quarter, or by 0.04 × 10²¹ V/m² where it is small.", "The remaining notes are on the crystal's structure and ground state.", "Only some starts reach its moments, and DFT often gives such a metal moments that the real one lacks, so this one's may not be real."]}, "run_times": {"this_property": ["r²SCAN single point with electric field gradients, 2 runs (8 atoms, spin-polarised): 32 s (1,323 k-points) and 52 s (2,704 k-points) on 16 vCPUs (AMD EPYC)."]}}